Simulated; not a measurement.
{"subject": "Diffusion of Sn along the Σ5 (210)[001] symmetric tilt boundary of Mo (bcc)", "series": ["Solutes and the host's own atoms diffusing along the Σ5 (210)[001] symmetric tilt boundary of Mo (bcc), in which the moving element changes", "Diffusion of Sn along grain boundaries of Mo (bcc), in which the boundary changes", "Diffusion of Sn along the Σ5 (210)[001] symmetric tilt boundary of metals, in which the host changes"], "method": "Plane-wave PAW r²SCAN, at a cutoff of 450 eV, with no spin–orbit coupling, zero-point energy, tunnelling or entropy. The periodic cell has 146 sites and one defect, 7.0 Å from its images. Its size is fixed, as are the atoms at its second boundary, 13.1 Å away. The perfect crystal's cell has 128 sites, and meshes that are about as dense. A learned potential proposed the defect's forms and the hops between them, some of several atoms at once, within about 4.5 Å of the boundary. An optimiser of ours then relaxed on r²SCAN's forces the forms that might be lowest, and the forms and saddles of the lowest routes, aiming at 0.03 eV/Å, on 4 k-points and with a Gaussian smearing of 0.25 eV. Those runs had no spin. It passed by those of the host's hops that the potential, corrected by the case's DFT results, put about 0.3 eV or more under their route's top. For some lesser hop it found only a path that stays under the route's top, and no saddle. Hops in which atoms pass from site to site in a ring round the cell were left out. Each relaxed hop was traced from end to end, in steps that move no atom by more than about 1 Å, so a short one may have no points but its ends and its top. No frequencies were calculated. Each energy is a single point on 24 k-points, with a search for lower electronic states, extrapolated from a smearing of 0.15 eV. There the program solves a few k-points and interpolates to the rest, and the search's trials take a coarser mesh. The other methods are such single points on r²SCAN's deciding structures, on 24 k-points, scaled to their own volume of Mo: PBEsol (300 eV, lengths × 0.9932) and RPBE (300 eV, lengths × 1.008). Lengths, charges and moments are r²SCAN's. A route is a chain of hops that carries Sn on without end, at least partly along the named direction, and its migration barrier is its highest point over that defect's lowest form. A guest and its vacancy or extra atom travel together, within about half the cell's width, so routes on which they part are left out. Each activation energy counts from the lowest state in its own cell, so where the boundary binds the mover it can have a higher one than the crystal and still carry more. An activation energy adds the cost of forming that defect from the lowest state of Sn in the same cell, with the host's atoms taken from or given to the perfect crystal.", "known_errors": "In random cases without a gap, a second search, twice as hard and on another potential, changed the easiest direction's value by 0.03 eV on average (2% of the mean value), and by over 0.1 eV in 4 of 32, and the other direction's by 0.02 eV on average (1% of the mean value), and by over 0.1 eV in 3 of 32. In tests, mostly of metals' grain boundaries, a new search in a cell of about twice the area changed the easiest direction's value by 0.15 eV on average (8% of the mean value), and by over 0.1 eV in 7 of 12, and the other direction's by 0.13 eV on average (6% of the mean value), and by over 0.1 eV in 3 of 11. One ordered boundary or interface at 0 K isn't a real one, which is more disordered and has many routes.", "lab_check": "This sort missed its lab check, of activation energies in metals. Differences between guests in one metal were off by 0.41 eV, or 148% of their measured size. Differences between metals' self-diffusion were off by 0.50 eV, or 54% of their measured size. Most guests' measurements are of the triple product, which includes segregation, and were compared with the route's top over the guest in the perfect crystal. The median of three of our higher-energy boundaries stood for a polycrystal. Each was taken in its easiest direction, though a real polycrystal needs the harder ones too.", "clean_boundary": {"method": "r²SCAN", "crystal": "bcc", "sigma": 5, "disorientation_deg": 36.87, "energy_J_m2": 2.16, "excess_volume_A": 0.24, "work_of_separation_J_m2": 4.6, "roomiest_hole_radius_A": 2.07, "roomiest_hole_radius_in_the_bulk_A": 1.76, "repeat_in_coincidence_cells": 4, "found_by": "A search of 8,089 trials on interatomic potentials, ranked by the learned PET-MAD, varied the grains' slide, the boundary's number of atoms and its repeat, at the crystal's composition. r²SCAN relaxed the lowest candidates, and this is the lowest of those that ended soundly, or the simplest that ties with it. Another form lies within 3% of its energy."}, "doubts": ["Some of these results are doubtful; see the notes after them."], "in_the_perfect_crystal": [{"defect": "Sn on a site", "searched": {"PET-MAD": {"starts": 5, "forms": 1}, "r²SCAN": {"forms": 1}}, "forms": [{"form": "A", "Sn": {"neighbours_A": {"Mo": [2.8, 2.8, 2.8, 2.8, 2.8, 2.8, 2.8, 2.8, 3.14, 3.14, 3.14, 3.14, 3.14, 3.14]}, "next_atom_beyond_those_A": 4.47, "Voronoi_volume_A3": 16.5, "from_the_nearest_Mo_site_A": 0.0, "Bader_charge_e": -0.22}, "over_the_lowest_form_eV": {"r²SCAN": 0.0}}], "lowest_form_over_the_lowest_state_of_Sn_here_eV": {"r²SCAN": 0.0, "PBEsol": 0.0, "RPBE": 0.0}}, {"defect": "Sn in place of Mo, with one Mo vacancy", "searched": {"PET-MAD": {"starts": 25, "forms": 6, "paths": 15}, "r²SCAN": {"forms": 2, "paths": 2}}, "forms": [{"form": "A", "Sn": {"neighbours_A": {"Mo": [2.75, 2.75, 2.75, 2.87, 2.87, 2.87, 3.0, 3.0, 3.0, 3.01, 3.29, 3.29, 3.3]}, "next_atom_beyond_those_A": 4.22, "Voronoi_volume_A3": 18.6, "from_the_nearest_Mo_site_A": 0.28, "Bader_charge_e": -0.2}, "emptiest_Mo_site_before_it_was_emptied": {"neighbours_A": {"Mo": [2.73, 2.73, 2.73, 2.73, 2.73, 2.73, 2.73, 2.73, 3.15, 3.15, 3.15, 3.15, 3.15, 3.15]}, "next_atom_beyond_those_A": 4.46, "Voronoi_volume_A3": 15.6}, "nearest_atom_to_that_site_now_A": 2.45, "Sn_to_that_A": 2.45, "over_the_lowest_form_eV": {"r²SCAN": 0.0}}, {"form": "B", "Sn": {"neighbours_A": {"Mo": [2.8, 2.8, 2.8, 2.8, 2.8, 2.8, 2.81, 2.81, 3.12, 3.12, 3.12, 3.13, 3.15, 3.15]}, "next_atom_beyond_those_A": 4.45, "Voronoi_volume_A3": 16.5, "from_the_nearest_Mo_site_A": 0.02, "Bader_charge_e": -0.22}, "emptiest_Mo_site_before_it_was_emptied": {"neighbours_A": {"Mo": [2.73, 2.73, 2.73, 2.73, 2.73, 2.73, 2.73, 2.73, 3.15, 3.15, 3.15, 3.15, 3.15, 3.15]}, "next_atom_beyond_those_A": 4.46, "Voronoi_volume_A3": 15.6}, "nearest_atom_to_that_site_now_A": 2.68, "Sn_to_that_A": 4.43, "over_the_lowest_form_eV": {"r²SCAN": 0.63}}], "lowest_form_over_the_lowest_state_of_Sn_here_eV": {"r²SCAN": 2.4, "PBEsol": 2.34, "RPBE": 2.13}, "main_hops": [{"hop": 1, "between_forms": ["A", "A"], "atoms_that_move_A": [["Sn", 2.18]], "Sn_at_the_top": {"neighbours_A": {"Mo": [2.72, 2.72, 2.72, 2.72, 2.72, 2.72]}, "next_atom_beyond_those_A": 3.41, "Voronoi_volume_A3": 20.2, "Bader_charge_e": -0.08}, "top_over_its_two_ends_eV": {"r²SCAN": [0.61, 0.61]}, "top_over_the_lowest_form_eV": {"r²SCAN": 0.61}}, {"hop": 2, "between_forms": ["A", "B"], "atoms_that_move_A": [["Mo", 2.67]], "Mo_at_the_top": {"neighbours_A": {"Mo": [2.63, 2.67, 2.67, 2.7, 2.7, 2.78, 3.18, 3.18], "Sn": [3.08]}, "next_atom_beyond_those_A": 3.58, "Voronoi_volume_A3": 19.2, "Bader_charge_e": 0.11}, "top_over_its_two_ends_eV": {"r²SCAN": [1.75, 1.12]}, "top_over_the_lowest_form_eV": {"r²SCAN": 1.75}}], "lowest_route_in_any_direction": {"hops_in_a_repeat": 7, "repeat_A": 2.74, "highest_hop": 2, "migration_barrier_eV": {"r²SCAN": 1.75, "PBEsol": 1.65, "RPBE": 1.58}}}, {"defect": "Sn as an interstitial, or on a site beside an interstitial Mo atom", "not_calculated": "The learned potential put this defect's forms, and any routes that it found, over 1 eV above another's."}], "at_the_boundary": [{"defect": "Sn on a site", "searched": {"PET-MAD": {"starts": 43, "forms": 27}, "r²SCAN": {"forms": 4}}, "forms": [{"form": "A", "Sn": {"height_A": 1.13, "neighbours_A": {"Mo": [2.88, 2.88, 2.9, 2.94, 2.97, 3.09, 3.09, 3.1, 3.14, 3.14, 3.15, 3.16, 3.19, 3.51, 3.52]}, "next_atom_beyond_those_A": 4.11, "Voronoi_volume_A3": 19.3, "from_the_nearest_Mo_site_A": 0.28, "Bader_charge_e": -0.24}, "over_the_lowest_form_eV": {"r²SCAN": 0.0}}, {"form": "B", "Sn": {"height_A": 1.13, "neighbours_A": {"Mo": [2.88, 2.88, 2.91, 2.94, 2.99, 3.07, 3.1, 3.1, 3.13, 3.14, 3.15, 3.17, 3.18, 3.51, 3.52]}, "next_atom_beyond_those_A": 4.12, "Voronoi_volume_A3": 19.3, "from_the_nearest_Mo_site_A": 0.31, "Bader_charge_e": -0.24}, "over_the_lowest_form_eV": {"r²SCAN": 0.04}}, {"form": "C", "Sn": {"height_A": 1.13, "neighbours_A": {"Mo": [2.87, 2.87, 2.89, 2.95, 2.95, 3.08, 3.09, 3.12, 3.15, 3.15, 3.15, 3.15, 3.2, 3.5, 3.54]}, "next_atom_beyond_those_A": 4.11, "Voronoi_volume_A3": 19.2, "from_the_nearest_Mo_site_A": 0.35, "Bader_charge_e": -0.24}, "over_the_lowest_form_eV": {"r²SCAN": 0.07}}], "lowest_form_over_the_lowest_state_of_Sn_here_eV": {"r²SCAN": 0.0, "PBEsol": 0.0, "RPBE": 0.0}}, {"defect": "Sn in place of Mo, with one Mo vacancy", "searched": {"PET-MAD": {"starts": 329, "forms": 331, "paths": 700}, "r²SCAN": {"forms": 64, "paths": 38, "further_tops_looked_at": 24}}, "forms": [{"form": "A", "Sn": {"height_A": 0.13, "neighbours_A": {"Mo": [2.66, 2.76, 2.79, 2.87, 2.92, 2.95, 2.99, 3.17, 3.24, 3.26, 3.35, 3.35]}, "next_atom_beyond_those_A": 3.9, "Voronoi_volume_A3": 19.5, "from_the_nearest_Mo_site_A": 1.09, "Bader_charge_e": -0.22}, "emptiest_Mo_site_before_it_was_emptied": {"height_A": 0.29, "neighbours_A": {"Mo": [2.51, 2.57, 2.59, 2.64, 2.72, 2.76, 2.78, 2.94, 3.03]}, "next_atom_beyond_those_A": 3.26, "Voronoi_volume_A3": 15.8}, "nearest_atom_to_that_site_now_A": 1.57, "Sn_to_that_A": 1.57, "over_the_lowest_form_eV": {"r²SCAN": 0.0}}, {"form": "B", "Sn": {"height_A": 0.14, "neighbours_A": {"Mo": [2.66, 2.75, 2.79, 2.87, 2.92, 2.94, 2.99, 3.17, 3.19, 3.26, 3.35, 3.4]}, "next_atom_beyond_those_A": 3.89, "Voronoi_volume_A3": 19.4, "from_the_nearest_Mo_site_A": 0.86, "Bader_charge_e": -0.22}, "emptiest_Mo_site_before_it_was_emptied": {"height_A": 0.29, "neighbours_A": {"Mo": [2.51, 2.57, 2.59, 2.64, 2.72, 2.76, 2.78, 2.94, 3.03]}, "next_atom_beyond_those_A": 3.26, "Voronoi_volume_A3": 15.8}, "nearest_atom_to_that_site_now_A": 1.69, "Sn_to_that_A": 1.69, "host_atoms_well_off_their_sites": 1, "over_the_lowest_form_eV": {"r²SCAN": 0.01}}, {"form": "C", "Sn": {"height_A": 0.14, "neighbours_A": {"Mo": [2.66, 2.76, 2.79, 2.87, 2.92, 2.95, 2.99, 3.17, 3.23, 3.26, 3.31, 3.35]}, "next_atom_beyond_those_A": 3.91, "Voronoi_volume_A3": 19.4, "from_the_nearest_Mo_site_A": 0.41, "Bader_charge_e": -0.22}, "emptiest_Mo_site_before_it_was_emptied": {"height_A": 0.29, "neighbours_A": {"Mo": [2.51, 2.57, 2.59, 2.64, 2.72, 2.76, 2.78, 2.94, 3.03]}, "next_atom_beyond_those_A": 3.26, "Voronoi_volume_A3": 15.8}, "nearest_atom_to_that_site_now_A": 1.51, "Sn_to_that_A": 4.68, "host_atoms_well_off_their_sites": 2, "over_the_lowest_form_eV": {"r²SCAN": 0.01}}, {"form": "D", "Sn": {"height_A": 0.94, "neighbours_A": {"Mo": [2.67, 2.69, 2.72, 2.74, 2.87, 2.95, 2.95, 2.98, 3.01, 3.16, 3.19, 3.19, 3.43]}, "next_atom_beyond_those_A": 4.06, "Voronoi_volume_A3": 17.4, "from_the_nearest_Mo_site_A": 0.33, "Bader_charge_e": -0.28}, "emptiest_Mo_site_before_it_was_emptied": {"height_A": 0.13, "neighbours_A": {"Mo": [2.51, 2.57, 2.58, 2.64, 2.73, 2.82, 2.86, 3.0, 3.04]}, "next_atom_beyond_those_A": 3.26, "Voronoi_volume_A3": 16.4}, "nearest_atom_to_that_site_now_A": 1.55, "Sn_to_that_A": 2.41, "host_atoms_well_off_their_sites": 2, "over_the_lowest_form_eV": {"r²SCAN": 0.83}}, {"form": "E", "Sn": {"height_A": 0.94, "neighbours_A": {"Mo": [2.67, 2.69, 2.73, 2.73, 2.86, 2.96, 2.96, 2.98, 3.02, 3.16, 3.19, 3.19, 3.44]}, "next_atom_beyond_those_A": 4.06, "Voronoi_volume_A3": 17.4, "from_the_nearest_Mo_site_A": 0.3, "Bader_charge_e": -0.28}, "emptiest_Mo_site_before_it_was_emptied": {"height_A": 0.29, "neighbours_A": {"Mo": [2.51, 2.57, 2.59, 2.64, 2.72, 2.76, 2.78, 2.94, 3.03]}, "next_atom_beyond_those_A": 3.26, "Voronoi_volume_A3": 15.8}, "nearest_atom_to_that_site_now_A": 1.99, "Sn_to_that_A": 2.43, "host_atoms_well_off_their_sites": 1, "over_the_lowest_form_eV": {"r²SCAN": 0.83}}, {"form": "F", "Sn": {"height_A": 0.92, "neighbours_A": {"Mo": [2.74, 2.75, 2.75, 2.79, 2.84, 2.94, 2.96, 2.96, 2.99, 3.1, 3.41, 3.45]}, "next_atom_beyond_those_A": 4.02, "Voronoi_volume_A3": 18.4, "from_the_nearest_Mo_site_A": 0.46, "Bader_charge_e": -0.36}, "emptiest_Mo_site_before_it_was_emptied": {"height_A": 1.03, "neighbours_A": {"Mo": [2.55, 2.63, 2.65, 2.65, 2.7, 2.73, 2.8, 3.05, 3.08, 3.13, 3.19, 3.26, 3.33]}, "next_atom_beyond_those_A": 4.12, "Voronoi_volume_A3": 15.8}, "nearest_atom_to_that_site_now_A": 2.07, "Sn_to_that_A": 2.46, "host_atoms_well_off_their_sites": 2, "over_the_lowest_form_eV": {"r²SCAN": 1.15}}, {"form": "G", "Sn": {"height_A": 0.67, "neighbours_A": {"Mo": [2.69, 2.76, 2.81, 2.88, 2.88, 2.92, 2.97, 3.0, 3.05, 3.29, 3.29]}, "next_atom_beyond_those_A": 3.54, "Voronoi_volume_A3": 19.3, "from_the_nearest_Mo_site_A": 0.48, "Bader_charge_e": -0.29}, "emptiest_Mo_site_before_it_was_emptied": {"height_A": 1.01, "neighbours_A": {"Mo": [2.57, 2.58, 2.64, 2.65, 2.72, 2.75, 2.8, 3.01, 3.05, 3.17, 3.19]}, "next_atom_beyond_those_A": 3.34, "Voronoi_volume_A3": 16.0}, "nearest_atom_to_that_site_now_A": 2.11, "Sn_to_that_A": 2.11, "over_the_lowest_form_eV": {"r²SCAN": 1.26}}], "main_hops": [{"hop": 1, "between_forms": ["G", "E"], "atoms_that_move_A": [["Mo", 3.36], ["Sn", 2.07], ["Mo", 0.99]], "Sn_at_the_top": {"height_A": 1.03, "neighbours_A": {"Mo": [2.6, 2.73, 2.73, 2.74, 2.75, 2.77, 2.94, 3.05, 3.07, 3.11, 3.15, 3.19]}, "next_atom_beyond_those_A": 4.22, "Voronoi_volume_A3": 17.2, "Bader_charge_e": -0.32}, "top_over_its_two_ends_eV": {"r²SCAN": [1.37, 1.8]}, "top_over_the_lowest_form_eV": {"r²SCAN": 2.63}}, {"hop": 2, "between_forms": ["F", "D"], "atoms_that_move_A": [["Mo", 2.82], ["Sn", 2.44]], "Sn_at_the_top": {"height_A": 1.05, "neighbours_A": {"Mo": [2.64, 2.74, 2.75, 2.75, 2.76, 2.76, 2.94, 2.96, 3.07, 3.11, 3.13, 3.16]}, "next_atom_beyond_those_A": 4.24, "Voronoi_volume_A3": 17.0, "Bader_charge_e": -0.36}, "top_over_its_two_ends_eV": {"r²SCAN": [1.52, 1.83]}, "top_over_the_lowest_form_eV": {"r²SCAN": 2.67}}], "lowest_route_along_[001]": {"hops_in_a_repeat": 44, "repeat_A": {"[001]": 12.6, "[1-20]": 7.05}, "highest_hop": 2, "migration_barrier_eV": {"r²SCAN": 2.67, "PBEsol": 2.77, "RPBE": 2.58}}, "lowest_route_along_[1-20]": {"hops_in_a_repeat": 66, "repeat_A": {"[001]": 0.0, "[1-20]": 14.09}, "highest_hop": 1, "migration_barrier_eV": {"r²SCAN": 2.63, "PBEsol": 2.71, "RPBE": 2.54}}}, {"defect": "Sn as an interstitial, or on a site beside an interstitial Mo atom", "searched": {"PET-MAD": {"starts": 344, "forms": 177, "paths": 2773}, "r²SCAN": {"forms": 60, "paths": 16, "further_tops_looked_at": 65}}, "forms": [{"form": "A", "Sn": {"height_A": 1.13, "neighbours_A": {"Mo": [2.87, 2.89, 2.92, 2.96, 2.97, 3.06, 3.08, 3.1, 3.13, 3.14, 3.19, 3.19, 3.21, 3.47, 3.54]}, "next_atom_beyond_those_A": 4.13, "Voronoi_volume_A3": 19.4, "from_the_nearest_Mo_site_A": 0.28, "Bader_charge_e": -0.25}, "Mo_atom_farthest_off_a_site": {"height_A": 0.12, "neighbours_A": {"Mo": [2.29, 2.38, 2.55, 2.63, 2.78, 2.79]}, "next_atom_beyond_those_A": 2.96, "Voronoi_volume_A3": 15.5, "from_the_nearest_Mo_site_A": 1.69}, "Sn_to_that_A": 6.2, "host_atoms_well_off_their_sites": 1, "over_the_lowest_form_eV": {"r²SCAN": 0.0}}, {"form": "B", "Sn": {"height_A": 1.13, "neighbours_A": {"Mo": [2.85, 2.87, 2.9, 2.92, 2.94, 3.0, 3.07, 3.13, 3.14, 3.15, 3.15, 3.17, 3.2, 3.49, 3.58]}, "next_atom_beyond_those_A": 4.17, "Voronoi_volume_A3": 19.1, "from_the_nearest_Mo_site_A": 0.3, "Bader_charge_e": -0.23}, "Mo_atom_farthest_off_a_site": {"height_A": 0.12, "neighbours_A": {"Mo": [2.32, 2.35]}, "next_atom_beyond_those_A": 2.61, "Voronoi_volume_A3": 14.9, "from_the_nearest_Mo_site_A": 1.69}, "Sn_to_that_A": 5.22, "host_atoms_well_off_their_sites": 1, "over_the_lowest_form_eV": {"r²SCAN": 0.05}}, {"form": "C", "Sn": {"height_A": 1.13, "neighbours_A": {"Mo": [2.85, 2.87, 2.9, 2.91, 2.94, 3.02, 3.08, 3.13, 3.13, 3.15, 3.15, 3.17, 3.2, 3.5, 3.57]}, "next_atom_beyond_those_A": 4.17, "Voronoi_volume_A3": 19.1, "from_the_nearest_Mo_site_A": 0.28, "Bader_charge_e": -0.23}, "Mo_atom_farthest_off_a_site": {"height_A": 0.11, "neighbours_A": {"Mo": [2.31, 2.35]}, "next_atom_beyond_those_A": 2.61, "Voronoi_volume_A3": 14.9, "from_the_nearest_Mo_site_A": 1.62}, "Sn_to_that_A": 5.22, "host_atoms_well_off_their_sites": 1, "over_the_lowest_form_eV": {"r²SCAN": 0.1}}, {"form": "D", "Sn": {"height_A": 1.1, "neighbours_A": {"Mo": [2.74, 2.75, 2.76, 2.77, 2.78, 2.79, 2.79, 3.05, 3.08, 3.14, 3.2, 3.4]}, "next_atom_beyond_those_A": 3.57, "Voronoi_volume_A3": 17.6, "from_the_nearest_Mo_site_A": 0.13, "Bader_charge_e": -0.3}, "Mo_atom_farthest_off_a_site": {"height_A": 0.06, "neighbours_A": {"Mo": [2.28, 2.53, 2.56, 2.56, 2.6]}, "next_atom_beyond_those_A": 2.97, "Voronoi_volume_A3": 16.0, "from_the_nearest_Mo_site_A": 1.49}, "Sn_to_that_A": 3.4, "host_atoms_well_off_their_sites": 1, "over_the_lowest_form_eV": {"r²SCAN": 0.6}}, {"form": "E", "Sn": {"height_A": 1.17, "neighbours_A": {"Mo": [2.71, 2.71, 2.71, 2.79, 2.8, 2.81, 2.88, 2.88, 2.95, 3.02, 3.22, 3.22]}, "next_atom_beyond_those_A": 3.7, "Voronoi_volume_A3": 16.9, "from_the_nearest_Mo_site_A": 0.16, "Bader_charge_e": -0.27}, "Mo_atom_farthest_off_a_site": {"height_A": 0.17, "neighbours_A": {"Mo": [2.32, 2.5, 2.51, 2.53, 2.68], "Sn": [2.81]}, "next_atom_beyond_those_A": 3.16, "Voronoi_volume_A3": 15.8, "from_the_nearest_Mo_site_A": 1.73}, "Sn_to_that_A": 2.81, "host_atoms_well_off_their_sites": 1, "over_the_lowest_form_eV": {"r²SCAN": 0.64}}, {"form": "F", "Sn": {"height_A": 1.1, "neighbours_A": {"Mo": [2.71, 2.72, 2.75, 2.77, 2.86, 2.87, 2.9, 2.91, 3.02, 3.11, 3.16, 3.19, 3.23]}, "next_atom_beyond_those_A": 3.75, "Voronoi_volume_A3": 17.0, "from_the_nearest_Mo_site_A": 0.16, "Bader_charge_e": -0.28}, "Mo_atom_farthest_off_a_site": {"height_A": 0.02, "neighbours_A": {"Mo": [2.32, 2.35, 2.55, 2.6, 2.79, 2.82, 2.95, 2.97, 2.98], "Sn": [2.91]}, "next_atom_beyond_those_A": 3.77, "Voronoi_volume_A3": 14.7, "from_the_nearest_Mo_site_A": 1.68}, "Sn_to_that_A": 2.91, "host_atoms_well_off_their_sites": 1, "over_the_lowest_form_eV": {"r²SCAN": 0.74}}, {"form": "G", "Sn": {"height_A": 0.0, "neighbours_A": {"Mo": [2.47, 2.47, 2.68, 2.69, 2.81, 2.82, 2.92, 2.94, 2.94, 2.94]}, "next_atom_beyond_those_A": 3.81, "Voronoi_volume_A3": 15.8, "from_the_nearest_Mo_site_A": 1.68, "Bader_charge_e": -0.44}, "host_atoms_well_off_their_sites": 1, "over_the_lowest_form_eV": {"r²SCAN": 1.02}}, {"form": "H", "Sn": {"height_A": 0.05, "neighbours_A": {"Mo": [2.46, 2.47, 2.64, 2.79, 2.81, 2.85, 2.94, 2.94, 2.96, 3.09]}, "next_atom_beyond_those_A": 3.7, "Voronoi_volume_A3": 16.3, "from_the_nearest_Mo_site_A": 1.75, "Bader_charge_e": -0.4}, "over_the_lowest_form_eV": {"r²SCAN": 1.07}}], "main_hops": [{"hop": 1, "between_forms": ["one that isn't listed", "one that isn't listed"], "atoms_that_move_A": [["Sn", 1.07], ["Mo", 0.84]], "Sn_at_the_top": {"height_A": 0.0, "neighbours_A": {"Mo": [2.46, 2.57, 2.62, 2.72, 2.76, 2.89, 2.9, 2.96]}, "next_atom_beyond_those_A": 3.23, "Voronoi_volume_A3": 17.0, "Bader_charge_e": -0.37}, "top_over_the_lowest_form_eV": {"r²SCAN": 1.29}}, {"hop": 2, "between_forms": ["one that isn't listed", "one that isn't listed"], "atoms_that_move_A": [["Sn", 2.46]], "Sn_at_the_top": {"height_A": 0.0, "neighbours_A": {"Mo": [2.46, 2.56, 2.62, 2.73, 2.77, 2.9, 2.9, 2.96]}, "next_atom_beyond_those_A": 3.19, "Voronoi_volume_A3": 16.9, "Bader_charge_e": -0.37}, "top_over_the_lowest_form_eV": {"r²SCAN": 1.32}}, {"hop": 3, "between_forms": ["G", "H"], "atoms_that_move_A": [["Sn", 3.06], ["Mo", 1.37], ["Mo", 1.31], ["Mo", 1.13], ["Mo", 1.11], ["Mo", 1.08]], "Sn_at_the_top": {"height_A": 0.0, "neighbours_A": {"Mo": [2.46, 2.56, 2.62, 2.74, 2.78, 2.9, 2.91, 2.96]}, "next_atom_beyond_those_A": 3.18, "Voronoi_volume_A3": 16.9, "Bader_charge_e": -0.37}, "top_over_its_two_ends_eV": {"r²SCAN": [0.3, 0.25]}, "top_over_the_lowest_form_eV": {"r²SCAN": 1.32}}, {"hop": 4, "between_forms": ["D", "G"], "atoms_that_move_A": [["Mo", 3.05], ["Sn", 2.99], ["Mo", 2.77], ["Mo", 0.98], ["Mo", 0.81]], "Sn_at_the_top": {"height_A": 0.78, "neighbours_A": {"Mo": [2.56, 2.62, 2.64, 2.76, 2.81, 2.86, 2.96, 3.07, 3.1, 3.18, 3.3]}, "next_atom_beyond_those_A": 3.7, "Voronoi_volume_A3": 17.2, "Bader_charge_e": -0.32}, "top_over_its_two_ends_eV": {"r²SCAN": [1.73, 1.31]}, "top_over_the_lowest_form_eV": {"r²SCAN": 2.33}}, {"hop": 5, "between_forms": ["E", "F"], "atoms_that_move_A": [["Mo", 2.83], ["Mo", 2.67], ["Mo", 2.32]], "Mo_at_the_top": {"height_A": 0.68, "neighbours_A": {"Mo": [2.38, 2.55, 2.57, 2.63, 2.69]}, "next_atom_beyond_those_A": 2.98, "Voronoi_volume_A3": 16.0, "Bader_charge_e": -0.01}, "top_over_its_two_ends_eV": {"r²SCAN": [1.69, 1.6]}, "top_over_the_lowest_form_eV": {"r²SCAN": 2.34}}], "lowest_route_along_[001]": {"hops_in_a_repeat": 8, "repeat_A": {"[001]": 12.6, "[1-20]": 0.0}, "highest_hop": 3, "migration_barrier_eV": {"r²SCAN": 1.32, "PBEsol": 1.34, "RPBE": 1.24}}, "lowest_route_along_[1-20]": {"hops_in_a_repeat": 9, "repeat_A": {"[001]": 0.0, "[1-20]": 7.05}, "highest_hop": 5, "migration_barrier_eV": {"r²SCAN": 2.34, "PBEsol": 2.25, "RPBE": 2.15}}}], "result": {"in the perfect crystal": {"carried_in_r²SCAN_by": "Sn in place of Mo, with one Mo vacancy", "activation_energy_eV": {"r²SCAN": 4.16, "PBEsol": 3.99, "RPBE": 3.71}}, "along [001]": {"carried_in_r²SCAN_by": "Sn in place of Mo, with one Mo vacancy", "activation_energy_eV": {"r²SCAN": 3.14, "PBEsol": 3.16, "RPBE": 2.89}}, "along [1-20]": {"carried_in_r²SCAN_by": "Sn in place of Mo, with one Mo vacancy", "activation_energy_eV": {"r²SCAN": 3.11, "PBEsol": 3.11, "RPBE": 2.85}}, "segregation_energy_eV_negative_if_bound": {"r²SCAN": -0.92, "PBEsol": -0.86, "RPBE": -0.88}, "easiest_top_over_the_lowest_state_in_the_perfect_crystal_eV": {"r²SCAN": 2.19, "PBEsol": 2.24, "RPBE": 1.97}, "easiest_direction_less_the_perfect_crystal_eV": {"r²SCAN": -1.05, "PBEsol": -0.88, "RPBE": -0.86}, "agreement": "The methods agree on the sign. In r²SCAN, PBEsol and RPBE the activation energy is lower along the boundary. They span 0.19 eV, or 18% of the largest.", "with_the_segregation_energy_counted": {"about": "That difference plus the segregation energy is the change in the activation energy of the flux of Sn, while it's dilute and in equilibrium with the perfect crystal. A strongly bound one soon fills its sites, and then gains less.", "easiest_direction_less_the_perfect_crystal_eV": {"r²SCAN": -1.97, "PBEsol": -1.75, "RPBE": -1.74}, "agreement": "The methods agree on the sign. In r²SCAN, PBEsol and RPBE that flux has a lower activation energy along the boundary. They span 0.23 eV, or 12% of the largest."}, "log10_rates": {"about": "The common logarithm of (kT/h) exp(−E/kT), per second, with that activation energy as E. The prefactor is assumed, and entropies and correlation are left out, so it may be off by a few powers of ten.", "at_100_C": {"easiest direction": {"r²SCAN": -29.1, "PBEsol": -29.1, "RPBE": -25.6, "spread": 3.5}, "perfect crystal": {"r²SCAN": -43.3, "PBEsol": -41.0, "RPBE": -37.2, "spread": 6.1}}, "at_400_C": {"easiest direction": {"r²SCAN": -10.1, "PBEsol": -10.1, "RPBE": -8.2, "spread": 1.9}, "perfect crystal": {"r²SCAN": -18.0, "PBEsol": -16.7, "RPBE": -14.6, "spread": 3.4}}}}, "structures": {"of": "Sn in place of Mo, with one Mo vacancy, at the boundary, relaxed in r²SCAN", "cell_A": [[12.6031, 0.0, 0.0], [0.0, 7.0453, 0.0], [0.0, 0.0, 26.1918]], "boundary_at_z_A": 13.1, "symbols": "Mo Mo Mo Mo Mo Mo Mo Mo Mo Mo Mo Mo Mo Mo Mo Mo Mo Mo Mo Mo Mo Mo Mo Mo Mo Mo Mo Mo Mo Mo Mo Mo Mo Mo Mo Mo Mo Mo Mo Mo Mo Mo Mo Mo Mo Mo Mo Mo Mo Mo Mo Mo Mo Mo Mo Mo Mo Mo Mo Mo Mo Mo Mo Mo Mo Mo Mo Mo Mo Mo Mo Mo Mo Mo Mo Mo Mo Mo Mo Mo Mo Mo Mo Mo Mo Mo Mo Mo Mo Mo Mo Mo Mo Mo Mo Mo Mo Mo Mo Mo Mo Mo Mo Mo Mo Mo Mo Mo Mo Mo Mo Mo Mo Mo Mo Mo Mo Mo Mo Mo Mo Mo Mo Mo Mo Mo Mo Mo Mo Mo Mo Mo Mo Mo Mo Mo Mo Mo Mo Mo Mo Mo Mo Mo Sn", "lowest_form_A": [[9.45, 1.68, 0.0], [4.4, 1.76, 0.13], [6.96, 1.77, 0.29], [11.81, 4.15, 1.01], [2.4, 4.18, 1.03], [8.64, 4.18, 1.04], [5.54, 4.22, 1.05], [0.78, 6.44, 1.41], [10.29, 6.4, 1.43], [3.93, 6.38, 1.48], [7.13, 6.35, 1.51], [11.78, 6.35, 24.68], [2.38, 6.38, 24.72], [8.61, 6.4, 24.76], [5.52, 6.44, 24.79], [0.76, 4.22, 25.15], [10.26, 4.18, 25.15], [3.9, 4.18, 25.16], [7.09, 4.15, 25.18], [11.94, 1.77, 25.9], [1.9, 1.76, 26.06], [11.82, 1.4, 2.28], [2.43, 1.39, 2.38], [8.67, 1.37, 2.46], [5.54, 1.36, 2.49], [0.82, 3.5, 3.03], [10.25, 3.5, 3.04], [3.98, 3.5, 3.07], [7.1, 3.5, 3.09], [11.84, 5.63, 3.68], [2.39, 5.63, 3.71], [8.69, 5.62, 3.73], [5.54, 5.62, 3.76], [0.81, 0.65, 4.41], [10.28, 0.64, 4.43], [3.96, 0.65, 4.46], [7.12, 0.65, 4.47], [11.84, 2.77, 5.11], [2.39, 2.78, 5.16], [8.69, 2.78, 5.18], [5.54, 2.78, 5.21], [0.82, 4.88, 5.83], [10.27, 4.87, 5.84], [3.96, 4.89, 5.87], [7.12, 4.88, 5.88], [11.85, 6.98, 6.53], [2.39, -0.06, 6.57], [8.69, 6.98, 6.58], [5.54, -0.06, 6.6], [0.82, 2.03, 7.25], [10.27, 2.02, 7.26], [3.96, 2.03, 7.28], [7.11, 2.03, 7.29], [11.85, 4.12, 7.9], [2.4, 4.14, 7.96], [8.7, 4.13, 7.97], [5.55, 4.14, 8.0], [0.83, 6.26, 8.67], [10.28, 6.26, 8.67], [3.97, 6.27, 8.72], [7.12, 6.27, 8.72], [11.85, 1.28, 9.38], [2.39, 1.29, 9.43], [8.7, 1.28, 9.43], [5.54, 1.29, 9.45], [0.81, 3.42, 10.01], [10.28, 3.41, 10.01], [3.97, 3.42, 10.04], [7.13, 3.42, 10.05], [11.86, 5.52, 10.58], [2.42, 5.56, 10.8], [8.74, 5.55, 10.78], [5.59, 5.56, 10.84], [0.82, 0.59, 11.66], [10.24, 0.58, 11.68], [3.96, 0.56, 11.73], [7.09, 0.56, 11.74], [11.82, 2.71, 12.03], [2.36, 2.84, 12.06], [8.69, 2.82, 12.06], [5.52, 2.84, 12.07], [2.4, 5.27, 13.31], [8.41, 5.26, 13.26], [5.41, 5.3, 13.31], [0.77, 2.96, 14.11], [10.2, 2.97, 14.1], [3.92, 2.92, 14.11], [7.04, 2.92, 14.11], [11.79, 0.81, 14.66], [2.34, 0.79, 14.58], [8.64, 0.78, 14.58], [5.49, 0.78, 14.58], [0.77, 5.76, 15.46], [10.15, 5.76, 15.43], [3.9, 5.75, 15.44], [7.04, 5.75, 15.43], [11.78, 3.64, 16.13], [2.34, 3.61, 16.14], [8.61, 3.62, 16.14], [5.48, 3.62, 16.14], [0.75, 1.49, 16.79], [10.21, 1.48, 16.78], [3.91, 1.48, 16.8], [7.06, 1.48, 16.8], [11.78, 6.43, 17.51], [2.34, 6.44, 17.51], [8.63, 6.44, 17.51], [5.49, 6.43, 17.51], [0.76, 4.3, 18.22], [10.2, 4.31, 18.22], [3.91, 4.3, 18.24], [7.06, 4.3, 18.24], [11.78, 2.19, 18.9], [2.34, 2.18, 18.92], [8.62, 2.18, 18.92], [5.48, 2.18, 18.93], [0.76, 0.07, 19.61], [10.2, 7.12, 19.62], [3.92, 0.07, 19.64], [7.06, 7.11, 19.66], [11.78, 5.0, 20.33], [2.34, 5.0, 20.34], [8.63, 5.0, 20.35], [5.49, 5.0, 20.36], [0.76, 2.89, 21.0], [10.2, 2.89, 21.01], [3.91, 2.89, 21.04], [7.06, 2.89, 21.06], [11.79, 0.74, 21.72], [2.35, 0.74, 21.74], [8.63, 0.74, 21.76], [5.49, 0.74, 21.77], [0.77, 5.69, 22.45], [10.21, 5.7, 22.46], [3.92, 5.7, 22.49], [7.06, 5.7, 22.51], [11.8, 3.56, 23.1], [2.32, 3.57, 23.11], [8.66, 3.56, 23.13], [5.48, 3.56, 23.15], [0.76, 1.41, 23.7], [10.23, 1.42, 23.73], [3.87, 1.43, 23.81], [7.08, 1.44, 23.91], [11.76, 5.31, 13.23]], "top_of_the_easiest_route_A": [[9.45, 1.68, 0.0], [4.4, 1.76, 0.13], [6.96, 1.77, 0.29], [11.81, 4.15, 1.01], [2.4, 4.18, 1.03], [8.64, 4.18, 1.04], [5.54, 4.22, 1.05], [0.78, 6.44, 1.41], [10.29, 6.4, 1.43], [3.93, 6.38, 1.48], [7.13, 6.35, 1.51], [11.78, 6.35, 24.68], [2.38, 6.38, 24.72], [8.61, 6.4, 24.76], [5.52, 6.44, 24.79], [0.76, 4.22, 25.15], [10.26, 4.18, 25.15], [3.9, 4.18, 25.16], [7.09, 4.15, 25.18], [11.94, 1.77, 25.9], [1.9, 1.76, 26.06], [11.83, 1.43, 2.27], [2.44, 1.41, 2.37], [8.68, 1.4, 2.46], [5.54, 1.39, 2.48], [0.83, 3.54, 3.04], [10.26, 3.54, 3.04], [3.99, 3.54, 3.07], [7.11, 3.53, 3.09], [11.86, 5.68, 3.67], [2.4, 5.67, 3.7], [8.7, 5.66, 3.72], [5.55, 5.66, 3.75], [0.83, 0.7, 4.4], [10.29, 0.71, 4.43], [3.97, 0.7, 4.45], [7.13, 0.7, 4.47], [11.86, 2.85, 5.12], [2.4, 2.84, 5.15], [8.71, 2.85, 5.18], [5.55, 2.84, 5.2], [0.83, 4.94, 5.81], [10.29, 4.95, 5.82], [3.98, 4.94, 5.85], [7.13, 4.95, 5.87], [11.87, 7.08, 6.52], [2.41, -0.0, 6.54], [8.71, 7.06, 6.56], [5.56, 0.01, 6.59], [0.84, 2.11, 7.23], [10.3, 2.15, 7.27], [3.98, 2.11, 7.28], [7.14, 2.12, 7.28], [11.87, 4.25, 7.92], [2.43, 4.21, 7.94], [8.74, 4.24, 7.97], [5.57, 4.22, 7.98], [0.87, 6.36, 8.59], [10.27, 6.4, 8.6], [3.99, 6.34, 8.7], [7.14, 6.37, 8.69], [11.87, 1.47, 9.42], [2.42, 1.34, 9.39], [8.72, 1.44, 9.4], [5.57, 1.38, 9.43], [0.83, 3.5, 9.96], [10.36, 3.57, 10.11], [3.98, 3.5, 10.06], [7.17, 3.54, 10.06], [11.86, 5.84, 10.55], [2.36, 5.57, 10.8], [8.78, 5.72, 10.7], [5.64, 5.63, 10.77], [0.74, 0.13, 12.41], [10.3, 0.8, 11.62], [3.9, 0.54, 11.68], [7.09, 0.69, 11.65], [2.4, 2.64, 11.96], [8.72, 2.9, 12.06], [5.54, 2.86, 12.07], [0.06, 4.42, 12.32], [10.39, 5.43, 12.88], [2.5, 5.08, 13.36], [7.76, 5.33, 13.08], [5.17, 5.27, 13.27], [10.27, 2.98, 14.03], [3.9, 2.8, 14.12], [7.03, 2.9, 14.12], [11.67, 0.53, 14.6], [2.41, 0.57, 14.62], [8.64, 0.69, 14.51], [5.53, 0.67, 14.56], [0.68, 5.58, 15.28], [10.06, 5.63, 15.42], [3.9, 5.62, 15.56], [6.99, 5.65, 15.51], [11.72, 3.52, 16.18], [2.35, 3.51, 16.2], [8.6, 3.5, 16.12], [5.46, 3.5, 16.17], [0.73, 1.35, 16.76], [10.16, 1.38, 16.76], [3.9, 1.37, 16.84], [7.04, 1.39, 16.81], [11.76, 6.33, 17.49], [2.29, 6.32, 17.51], [8.61, 6.34, 17.53], [5.46, 6.34, 17.56], [0.73, 4.21, 18.21], [10.17, 4.21, 18.22], [3.89, 4.2, 18.28], [7.03, 4.21, 18.27], [11.76, 2.09, 18.92], [2.32, 2.08, 18.94], [8.61, 2.1, 18.92], [5.47, 2.09, 18.95], [0.74, -0.01, 19.6], [10.19, 7.04, 19.61], [3.89, -0.02, 19.66], [7.04, 7.04, 19.66], [11.77, 4.93, 20.32], [2.32, 4.93, 20.34], [8.62, 4.93, 20.36], [5.48, 4.92, 20.38], [0.74, 2.83, 20.99], [10.19, 2.82, 21.01], [3.9, 2.82, 21.05], [7.05, 2.82, 21.07], [11.77, 0.68, 21.72], [2.33, 0.68, 21.75], [8.62, 0.69, 21.76], [5.48, 0.69, 21.78], [0.75, 5.65, 22.44], [10.2, 5.65, 22.46], [3.91, 5.65, 22.49], [7.05, 5.66, 22.52], [11.8, 3.52, 23.1], [2.32, 3.53, 23.12], [8.65, 3.52, 23.15], [5.48, 3.52, 23.17], [0.76, 1.38, 23.71], [10.23, 1.39, 23.74], [3.86, 1.4, 23.82], [7.07, 1.42, 23.91], [13.32, 2.65, 14.12]]}, "notes_on_the_results": {"doubts": ["For Sn in place of Mo, with one Mo vacancy, at the boundary: in this narrow cell it can travel through its periodic image, by a closed row of displaced atoms or by leaving a part of itself behind, which is no lone defect's route. Such forms, and the hops whose proposed paths do so, were set aside. ", "For Sn in place of Mo, with one Mo vacancy, at the boundary: its highest hop along [001] moves 2 atoms at once, by 5.3 Å in all, in a cell only 7.0 Å wide, so its barrier may depend on that width.", "For Sn in place of Mo, with one Mo vacancy, at the boundary: its highest hop along [1-20] moves 3 atoms at once, by 6.4 Å in all, in a cell only 7.0 Å wide, so its barrier may depend on that width.", "For Sn as an interstitial, or on a site beside an interstitial Mo atom, at the boundary: in this narrow cell it can travel through its periodic image, by a closed row of displaced atoms or by leaving a part of itself behind, which is no lone defect's route. Such forms, and the hops whose proposed paths do so, were set aside. ", "For Sn as an interstitial, or on a site beside an interstitial Mo atom, at the boundary: its highest hop along [001] moves 6 atoms at once, by 9.1 Å in all, in a cell only 7.0 Å wide, so its barrier may depend on that width.", "For Sn as an interstitial, or on a site beside an interstitial Mo atom, at the boundary: its highest hop along [1-20] moves 3 atoms at once, by 7.8 Å in all, in a cell only 7.0 Å wide, so its barrier may depend on that width."]}, "run_times": ["search for forms and paths on the learned potential PET-MAD, 47 runs (127 to 147 atoms): 2 to 3,852 s each on 8 vCPUs (AMD EPYC, Intel Xeon).", "search for forms and paths on the learned potential PET-MAD, 4 runs (145 to 147 atoms): 2,484 to 7,919 s each on 16 vCPUs (AMD EPYC).", "force constants on the learned potential PET-MAD, from which DFT's optimiser starts, 50 runs (145 to 147 atoms): 36 to 328 s each on 8 vCPUs (AMD EPYC, Intel Xeon).", "r²SCAN relaxations of forms, paths and saddles in the DFT code, 60 runs (145 to 147 atoms): 14 to 427 s each on one H100.", "r²SCAN single point, with a search for lower electronic states, in the DFT code, 30 runs (127 to 147 atoms): 33 to 54 s each on one H100.", "PBEsol stresses of the perfect crystal, for its lattice, in the DFT code (1 atoms): 5 s on 16 vCPUs (AMD EPYC).", "PBEsol single point, with a search for lower electronic states, in the DFT code, 15 runs (127 to 147 atoms): 22 to 32 s each on one H100.", "RPBE stresses of the perfect crystal, for its lattice, in the DFT code (1 atoms): 4 s on 16 vCPUs (AMD EPYC).", "RPBE single point, with a search for lower electronic states, in the DFT code, 15 runs (127 to 147 atoms): 15 to 27 s each on one H100.", "r²SCAN single point, with a search for lower electronic states, in the DFT code (146 atoms): 46 s on one H200.", "PBEsol single point, with a search for lower electronic states, in the DFT code (146 atoms): 21 s on one H200.", "RPBE single point, with a search for lower electronic states, in the DFT code (146 atoms): 22 s on one H200.", "r²SCAN relaxations of forms, paths and saddles in the DFT code, 5 runs (127 to 128 atoms): 363 to 1,243 s each on 8 vCPUs (AMD EPYC 9755).", "r²SCAN single point, with a search for lower electronic states, in the DFT code (128 atoms): 265 s on 16 vCPUs (AMD EPYC).", "PBEsol single point, with a search for lower electronic states, in the DFT code (128 atoms): 143 s on 16 vCPUs (AMD EPYC).", "RPBE single point, with a search for lower electronic states, in the DFT code (128 atoms): 108 s on 16 vCPUs (AMD EPYC)."]}